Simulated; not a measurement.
{"series": "On CoCl₂(10-14) with one added CoCl₂ unit, one Co atom takes one CH₃ after another", "what_changes": "their number", "about": "These values are gathered from the members' own records, and the series may have further members that aren't given here. A pair of members is compared in the methods that have both. The methods disagree on it if two put it in opposite orders, each by more than any stated margin, and it's otherwise too close to tell if one is within that margin. Signs are counted likewise. A percentage is null where the mean size is within the margin. Agreement between methods doesn't show that they're right.", "quantities": [{"quantity": "the energy to take up the last ligand from its acid, in eV", "methods_and_checks": ["A model of a step in thermal atomic layer etching. Materials and reagents are varied systematically, so this pair needn't be a known or workable etch. Each value is the energy of its equation's right side less the left, so a large positive one is a very unfavourable step. What isn't in square brackets is a gas. Each gas is the one written molecule, though some would condense or form dimers, as those of Al and Ga do strongly. Plane-wave PAW DFT, with no zero-point terms. Learned potentials proposed the structures, r²SCAN+rVV10 converged them, and any other method is a single point on those. RPBE has no dispersion term, so can put a state that dispersion binds, as it does a large adsorbed molecule, far too high. This sort missed our check against the temperatures at which chlorosilanes and TiCl₄ begin to etch fluoride powders, which tests only an order. Over 17 cases, the energy of an atom's whole removal from one flat face in r²SCAN+rVV10 put 28 of 38 like pairs (74%) in the measured order, where the mark was 75% and chance gives 50%. Those cases rest on seven slabs, and no other ligand or sort of surface was tested. With two or more ligands on the atom, one search alone can miss a far lower form. "], "members": [{"member": "1", "note": "[surface] + CH₄ → [Co with 1 CH₃] + HCl. It starts from a rebuilt surface, 0.15 eV below the prepared one in r²SCAN+rVV10, in which the Co atom has moved 2.9 Å and has 4 Cl as neighbours. In r²SCAN+rVV10 another spin of the surface lies within 0.3 eV, which the other methods didn't calculate and may prefer. With 1 CH₃, the Co atom has moved 2.9 Å from its place in the rebuilt surface. HSE06-D3(BJ), RPBE and rev-vdW-DF2 are less sure here.", "r²SCAN+rVV10": 1.96, "HSE06-D3(BJ)": 1.79, "rev-vdW-DF2": 1.93, "RPBE": 1.72}, {"member": "2", "note": "[Co with 1 CH₃] + CH₄ → [Co with 2 CH₃] + HCl. It starts from a rebuilt surface, 0.15 eV below the prepared one in r²SCAN+rVV10, in which the Co atom has moved 2.9 Å and has 4 Cl as neighbours. In r²SCAN+rVV10 another spin of the surface lies within 0.3 eV, which the other methods didn't calculate and may prefer. With 1 CH₃, the Co atom has moved 2.9 Å from its place in the rebuilt surface. HSE06-D3(BJ), RPBE and rev-vdW-DF2 are less sure here.", "r²SCAN+rVV10": 1.85, "HSE06-D3(BJ)": 2.84, "rev-vdW-DF2": 0.86, "RPBE": 1.13}], "agreement": {"margin": 0.03, "all methods but RPBE": {"on_each_member's_sign": {"agree": 2, "disagree": 0}, "on_each_pair's_order": {"agree": 0, "disagree": 1}}, "all methods": {"on_each_member's_sign": {"agree": 2, "disagree": 0}, "on_each_pair's_order": {"agree": 0, "disagree": 1}}, "HSE06-D3(BJ) against r²SCAN+rVV10": {"on_each_member's_sign": {"agree": 2, "disagree": 0}, "on_each_pair's_order": {"agree": 0, "disagree": 1}, "mean_difference": 0.41, "mean_absolute_difference_as_percent_of_the_mean_size": 30.4, "mean_absolute_difference_in_changes_between_members_as_percent_of_their_mean_size": 1054.5}, "rev-vdW-DF2 against r²SCAN+rVV10": {"on_each_member's_sign": {"agree": 2, "disagree": 0}, "on_each_pair's_order": {"agree": 1, "disagree": 0}, "mean_difference": -0.51, "mean_absolute_difference_as_percent_of_the_mean_size": 26.8, "mean_absolute_difference_in_changes_between_members_as_percent_of_their_mean_size": 872.7}, "RPBE against r²SCAN+rVV10": {"on_each_member's_sign": {"agree": 2, "disagree": 0}, "on_each_pair's_order": {"agree": 1, "disagree": 0}, "mean_difference": -0.48, "mean_absolute_difference_as_percent_of_the_mean_size": 25.2, "mean_absolute_difference_in_changes_between_members_as_percent_of_their_mean_size": 436.4}}}, {"quantity": "the energy for the atom to leave with its ligands, in eV", "methods_and_checks": ["A model of a step in thermal atomic layer etching. Materials and reagents are varied systematically, so this pair needn't be a known or workable etch. Each value is the energy of its equation's right side less the left, so a large positive one is a very unfavourable step. What isn't in square brackets is a gas. Each gas is the one written molecule, though some would condense or form dimers, as those of Al and Ga do strongly. Plane-wave PAW DFT, with no zero-point terms. Learned potentials proposed the structures, r²SCAN+rVV10 converged them, and any other method is a single point on those. RPBE has no dispersion term, so can put a state that dispersion binds, as it does a large adsorbed molecule, far too high. This sort missed our check against the temperatures at which chlorosilanes and TiCl₄ begin to etch fluoride powders, which tests only an order. Over 17 cases, the energy of an atom's whole removal from one flat face in r²SCAN+rVV10 put 28 of 38 like pairs (74%) in the measured order, where the mark was 75% and chance gives 50%. Those cases rest on seven slabs, and no other ligand or sort of surface was tested. With two or more ligands on the atom, one search alone can miss a far lower form. "], "members": [{"member": "1", "note": "[Co with 1 CH₃] → [vacancy] + CoCl(CH₃). It starts from a rebuilt surface, 0.15 eV below the prepared one in r²SCAN+rVV10, in which the Co atom has moved 2.9 Å and has 4 Cl as neighbours. In r²SCAN+rVV10 another spin of the surface lies within 0.3 eV, which the other methods didn't calculate and may prefer. With 1 CH₃, the Co atom has moved 2.9 Å from its place in the rebuilt surface. HSE06-D3(BJ), RPBE and rev-vdW-DF2 are less sure here.", "r²SCAN+rVV10": 1.56, "HSE06-D3(BJ)": 1.5, "rev-vdW-DF2": 1.4, "RPBE": 0.51}, {"member": "2", "note": "[Co with 2 CH₃] → [vacancy] + Co(CH₃)₂. It starts from a rebuilt surface, 0.15 eV below the prepared one in r²SCAN+rVV10, in which the Co atom has moved 2.9 Å and has 4 Cl as neighbours. In r²SCAN+rVV10 another spin of the surface lies within 0.3 eV, which the other methods didn't calculate and may prefer. HSE06-D3(BJ), RPBE and rev-vdW-DF2 are less sure here.", "r²SCAN+rVV10": 1.76, "HSE06-D3(BJ)": 0.74, "rev-vdW-DF2": 2.5, "RPBE": 1.34}], "agreement": {"margin": 0.03, "all methods but RPBE": {"on_each_member's_sign": {"agree": 2, "disagree": 0}, "on_each_pair's_order": {"agree": 0, "disagree": 1}}, "all methods": {"on_each_member's_sign": {"agree": 2, "disagree": 0}, "on_each_pair's_order": {"agree": 0, "disagree": 1}}, "HSE06-D3(BJ) against r²SCAN+rVV10": {"on_each_member's_sign": {"agree": 2, "disagree": 0}, "on_each_pair's_order": {"agree": 0, "disagree": 1}, "mean_difference": -0.54, "mean_absolute_difference_as_percent_of_the_mean_size": 32.5, "mean_absolute_difference_in_changes_between_members_as_percent_of_their_mean_size": 480.0}, "rev-vdW-DF2 against r²SCAN+rVV10": {"on_each_member's_sign": {"agree": 2, "disagree": 0}, "on_each_pair's_order": {"agree": 1, "disagree": 0}, "mean_difference": 0.29, "mean_absolute_difference_as_percent_of_the_mean_size": 27.1, "mean_absolute_difference_in_changes_between_members_as_percent_of_their_mean_size": 450.0}, "RPBE against r²SCAN+rVV10": {"on_each_member's_sign": {"agree": 2, "disagree": 0}, "on_each_pair's_order": {"agree": 1, "disagree": 0}, "mean_difference": -0.735, "mean_absolute_difference_as_percent_of_the_mean_size": 44.3, "mean_absolute_difference_in_changes_between_members_as_percent_of_their_mean_size": 315.0}}}, {"quantity": "the energy of the whole removal from this site, in eV", "methods_and_checks": ["A model of a step in thermal atomic layer etching. Materials and reagents are varied systematically, so this pair needn't be a known or workable etch. Each value is the energy of its equation's right side less the left, so a large positive one is a very unfavourable step. What isn't in square brackets is a gas. Each gas is the one written molecule, though some would condense or form dimers, as those of Al and Ga do strongly. Plane-wave PAW DFT, with no zero-point terms. Learned potentials proposed the structures, r²SCAN+rVV10 converged them, and any other method is a single point on those. RPBE has no dispersion term, so can put a state that dispersion binds, as it does a large adsorbed molecule, far too high. This sort missed our check against the temperatures at which chlorosilanes and TiCl₄ begin to etch fluoride powders, which tests only an order. Over 17 cases, the energy of an atom's whole removal from one flat face in r²SCAN+rVV10 put 28 of 38 like pairs (74%) in the measured order, where the mark was 75% and chance gives 50%. Those cases rest on seven slabs, and no other ligand or sort of surface was tested. With two or more ligands on the atom, one search alone can miss a far lower form. "], "members": [{"member": "1", "note": "[surface] + CH₄ → [vacancy] + CoCl(CH₃) + HCl. It starts from a rebuilt surface, 0.15 eV below the prepared one in r²SCAN+rVV10, in which the Co atom has moved 2.9 Å and has 4 Cl as neighbours. HSE06-D3(BJ), RPBE and rev-vdW-DF2 are less sure here.", "r²SCAN+rVV10": 3.51, "HSE06-D3(BJ)": 3.3, "rev-vdW-DF2": 3.33, "RPBE": 2.23, "ωB97M-V": 3.26}, {"member": "2", "note": "[surface] + 2 CH₄ → [vacancy] + Co(CH₃)₂ + 2 HCl. It starts from a rebuilt surface, 0.15 eV below the prepared one in r²SCAN+rVV10, in which the Co atom has moved 2.9 Å and has 4 Cl as neighbours. HSE06-D3(BJ), RPBE and rev-vdW-DF2 are less sure here.", "r²SCAN+rVV10": 5.57, "HSE06-D3(BJ)": 5.38, "rev-vdW-DF2": 5.29, "RPBE": 4.2, "ωB97M-V": 5.33}], "agreement": {"margin": 0.03, "all methods but RPBE": {"on_each_member's_sign": {"agree": 2, "disagree": 0}, "on_each_pair's_order": {"agree": 1, "disagree": 0}}, "all methods": {"on_each_member's_sign": {"agree": 2, "disagree": 0}, "on_each_pair's_order": {"agree": 1, "disagree": 0}}, "HSE06-D3(BJ) against r²SCAN+rVV10": {"on_each_member's_sign": {"agree": 2, "disagree": 0}, "on_each_pair's_order": {"agree": 1, "disagree": 0}, "mean_difference": -0.2, "mean_absolute_difference_as_percent_of_the_mean_size": 4.4, "mean_absolute_difference_in_changes_between_members_as_percent_of_their_mean_size": 1.0}, "rev-vdW-DF2 against r²SCAN+rVV10": {"on_each_member's_sign": {"agree": 2, "disagree": 0}, "on_each_pair's_order": {"agree": 1, "disagree": 0}, "mean_difference": -0.23, "mean_absolute_difference_as_percent_of_the_mean_size": 5.1, "mean_absolute_difference_in_changes_between_members_as_percent_of_their_mean_size": 4.9}, "ωB97M-V against r²SCAN+rVV10": {"on_each_member's_sign": {"agree": 2, "disagree": 0}, "on_each_pair's_order": {"agree": 1, "disagree": 0}, "mean_difference": -0.245, "mean_absolute_difference_as_percent_of_the_mean_size": 5.4, "mean_absolute_difference_in_changes_between_members_as_percent_of_their_mean_size": 0.5}, "RPBE against r²SCAN+rVV10": {"on_each_member's_sign": {"agree": 2, "disagree": 0}, "on_each_pair's_order": {"agree": 1, "disagree": 0}, "mean_difference": -1.32, "mean_absolute_difference_as_percent_of_the_mean_size": 29.2, "mean_absolute_difference_in_changes_between_members_as_percent_of_their_mean_size": 4.4}}}, {"quantity": "the energy of the whole removal from the bulk crystal, in eV", "methods_and_checks": ["A model of a step in thermal atomic layer etching. Materials and reagents are varied systematically, so this pair needn't be a known or workable etch. Each value is the energy of its equation's right side less the left, so a large positive one is a very unfavourable step. What isn't in square brackets is a gas. Each gas is the one written molecule, though some would condense or form dimers, as those of Al and Ga do strongly. Plane-wave PAW DFT, with no zero-point terms. Learned potentials proposed the structures, r²SCAN+rVV10 converged them, and any other method is a single point on those. RPBE has no dispersion term, so can put a state that dispersion binds, as it does a large adsorbed molecule, far too high. This sort missed our check against the temperatures at which chlorosilanes and TiCl₄ begin to etch fluoride powders, which tests only an order. Over 17 cases, the energy of an atom's whole removal from one flat face in r²SCAN+rVV10 put 28 of 38 like pairs (74%) in the measured order, where the mark was 75% and chance gives 50%. Those cases rest on seven slabs, and no other ligand or sort of surface was tested. With two or more ligands on the atom, one search alone can miss a far lower form. "], "members": [{"member": "1", "note": "[Co's share of the crystal] + CH₄ → CoCl(CH₃) + HCl.", "r²SCAN+rVV10": 4.26, "HSE06-D3(BJ)": 4.27, "rev-vdW-DF2": 3.78, "RPBE": 2.63, "ωB97M-V": 4.3}, {"member": "2", "note": "[Co's share of the crystal] + 2 CH₄ → Co(CH₃)₂ + 2 HCl.", "r²SCAN+rVV10": 6.31, "HSE06-D3(BJ)": 6.35, "rev-vdW-DF2": 5.74, "RPBE": 4.6, "ωB97M-V": 6.37}], "agreement": {"margin": 0.03, "all methods but RPBE": {"on_each_member's_sign": {"agree": 2, "disagree": 0}, "on_each_pair's_order": {"agree": 1, "disagree": 0}}, "all methods": {"on_each_member's_sign": {"agree": 2, "disagree": 0}, "on_each_pair's_order": {"agree": 1, "disagree": 0}}, "HSE06-D3(BJ) against r²SCAN+rVV10": {"on_each_member's_sign": {"agree": 2, "disagree": 0}, "on_each_pair's_order": {"agree": 1, "disagree": 0}, "mean_difference": 0.025, "mean_absolute_difference_as_percent_of_the_mean_size": 0.5, "mean_absolute_difference_in_changes_between_members_as_percent_of_their_mean_size": 1.5}, "rev-vdW-DF2 against r²SCAN+rVV10": {"on_each_member's_sign": {"agree": 2, "disagree": 0}, "on_each_pair's_order": {"agree": 1, "disagree": 0}, "mean_difference": -0.525, "mean_absolute_difference_as_percent_of_the_mean_size": 9.9, "mean_absolute_difference_in_changes_between_members_as_percent_of_their_mean_size": 4.4}, "ωB97M-V against r²SCAN+rVV10": {"on_each_member's_sign": {"agree": 2, "disagree": 0}, "on_each_pair's_order": {"agree": 1, "disagree": 0}, "mean_difference": 0.05, "mean_absolute_difference_as_percent_of_the_mean_size": 0.9, "mean_absolute_difference_in_changes_between_members_as_percent_of_their_mean_size": 1.0}, "RPBE against r²SCAN+rVV10": {"on_each_member's_sign": {"agree": 2, "disagree": 0}, "on_each_pair's_order": {"agree": 1, "disagree": 0}, "mean_difference": -1.67, "mean_absolute_difference_as_percent_of_the_mean_size": 31.6, "mean_absolute_difference_in_changes_between_members_as_percent_of_their_mean_size": 3.9}}}]}